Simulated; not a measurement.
{"material": "Pd(001) on W₂C(101) (ζ-Fe₂N structure)", "family": "metal films on conducting carbides and nitrides", "design": {"metal": "Pd(001)", "substrate": "W2C(101)"}, "interface": "Pd(001) on W₂C(101) (ζ-Fe₂N structure)", "metal_structure": "fcc", "model": "A clean film on a clean face, at 0 K. It is strained to a common cell with at least six of its atoms to a layer, and never to a smaller one or a multiple of that, even where the two lattices match, so it usually meets the face at many different sites. The work of adhesion is the work to part them, or twice the metal's surface energy if that is less. The contact angle follows from it by the Young–Dupré equation.", "method": "r²SCAN+rVV10 with PAW at 450 eV, in the DFT code. The learned potential PET-MAD searched for the face's reconstruction and the film's placing, and DFT relaxed the lowest that it found, with the ceramic's lower half held and the film's outer layers rigid. There is no dipole correction. Each material's crystal and surface energy, and an insulator's band edges, were calculated once beforehand, and aren't among this design's timed runs.", "check_against_measurements": {"summary": "The work of adhesion was compared with published wetting, mostly read at second hand (Samsonov 1980, Xiao 1996, Nicholas 1998, Frage 2002, and others). Nearly all is of liquid drops, whose works were divided by 0.78, the median ratio of the liquids' measured tensions to the calculated surface energies. Only six pairs on these crystals were scored, too few for a verdict. Changes between Ag, Cu, Co and Ni on TiN were 0.89 J/m² off, against 1.68 for predicting none. The one change of substrate was 2.7 J/m² off, against a single doubtful angle for Co on ZrN, so the least change is supported only for a change of metal. On TiN and TiC, Ag, Cu, Co and Sn came out 0.5 to 1.2 J/m² too high. Pairs that reacted in the laboratory or were disputed were left out, though some are allowed here, such as Co on TiC. The angle was not scored, and the height is unchecked. Those six are all on the rock salt structure. Two that were found later, Cu on Mo₂C and Ag on Ti₂SnC, were missed by 0.1 and 0.2 J/m². The second was calculated to wet fully, so its value is just twice silver's surface energy. The other structures are unchecked, as are films of Sb, Bi and compounds.", "properties": {"work of adhesion": {"bar": "missed, with an error in a change of 1.30 J/m² where at most 0.45 was allowed, on 4 independent changes where 8 were needed", "least_change_taken_as_resolved": "1.5 J/m²"}}}, "work_of_adhesion_J_per_m2": 4.2, "work_to_part_J_per_m2": 4.31, "work_to_part_before_sides_relax_J_per_m2": 4.9, "work_to_part_by_PET_MAD_J_per_m2": 3.66, "given_back_as_sides_relax_J_per_m2": {"film": 0.26, "ceramic": 0.32}, "contact_angle_degrees": 0, "metal_surface_energy_J_per_m2": 2.1, "ceramic_surface_energy_mean_of_both_faces_J_per_m2": 3.32, "first_layer_above_highest_ceramic_atom_angstrom": 1.78, "first_layer_to_nearest_ceramic_atom": {"Pd–W": {"least_angstrom": 2.47, "mean_angstrom": 2.6, "film_atoms": 17, "film_atoms_near_the_least": 16, "near_means_within_angstrom": 0.35}, "Pd–C": {"least_angstrom": 2.03, "mean_angstrom": 2.82, "film_atoms": 17, "film_atoms_near_the_least": 6, "near_means_within_angstrom": 0.35}}, "in_the_top_angstrom_of_a_cell_of_the_bare_face": "2 C and 4 W", "area_angstrom2": 127.6, "film_principal_strains": [0.0267, -0.0347], "angle_as_laid_between_film_shortest_in_plane_bond_and_face_shortest_repeat_degrees": 26.4, "k_mesh": [4, 1, 1], "crystals": ["W₂C is indexed in Pbcn, with a = 4.710 Å, b = 6.064 Å, c = 5.195 Å, as DFT relaxed it. It started from the Materials Project's entry mp-2034, which PET-MAD relaxed first."], "structure_relaxed_by_PET_MAD": {"cell_angstrom": [[0.0, 6.064, 0.0], [-21.038, 0.0, 0.0], [0.0, 0.0, 28.027]], "elements": ["W", "W", "W", "W", "W", "W", "C", "C", "C", "C", "C", "C", "W", "W", "W", "W", "W", "W", "W", "W", "W", "W", "W", "W", "C", "C", "C", "C", "C", "C", "W", "W", "W", "W", "W", "W", "W", "W", "W", "W", "W", "W", "C", "C", "C", "C", "C", "C", "W", "W", "W", "W", "W", "W", "W", "W", "W", "W", "W", "W", "C", "C", "C", "C", "C", "C", "W", "W", "W", "W", "W", "W", "W", "W", "W", "W", "W", "W", "C", "C", "C", "C", "C", "C", "W", "W", "W", "W", "W", "W", "W", "W", "W", "W", "W", "W", "C", "C", "C", "C", "C", "C", "W", "W", "W", "W", "W", "W", "Pd", "Pd", "Pd", "Pd", "Pd", "Pd", "Pd", "Pd", "Pd", "Pd", "Pd", "Pd", "Pd", "Pd", "Pd", "Pd", "Pd", "Pd", "Pd", "Pd", "Pd", "Pd", "Pd", "Pd", "Pd", "Pd", "Pd", "Pd", "Pd", "Pd", "Pd", "Pd", "Pd", "Pd", "Pd", "Pd", "Pd", "Pd", "Pd", "Pd", "Pd", "Pd", "Pd", "Pd", "Pd", "Pd", "Pd", "Pd", "Pd", "Pd", "Pd", "Pd", "Pd", "Pd", "Pd", "Pd", "Pd", "Pd", "Pd", "Pd", "Pd", "Pd", "Pd", "Pd", "Pd", "Pd", "Pd", "Pd"], "positions_angstrom": [[-6.372, 2.267, 5.741], [-13.385, 2.267, 5.741], [-20.397, 2.267, 5.741], [-6.339, 5.299, 5.764], [-13.352, 5.299, 5.764], [-20.364, 5.299, 5.764], [-1.356, 5.298, 5.712], [-8.369, 5.298, 5.712], [-15.381, 5.298, 5.712], [-4.879, 3.778, 5.5], [-11.891, 3.778, 5.5], [-18.904, 3.778, 5.5], [-3.344, 5.158, 6.175], [-10.357, 5.158, 6.175], [-17.37, 5.158, 6.175], [-3.362, 2.391, 6.168], [-10.374, 2.391, 6.168], [-17.387, 2.391, 6.168], [-1.201, 3.766, 7.194], [-8.213, 3.766, 7.194], [-15.226, 3.766, 7.194], [-1.197, 0.742, 7.227], [-8.21, 0.742, 7.227], [-15.222, 0.742, 7.227], [-3.292, 0.749, 7.456], [-10.305, 0.749, 7.456], [-17.317, 0.749, 7.456], [-8.389, 2.243, 5.686], [-15.402, 2.243, 5.686], [-1.377, 2.243, 5.686], [-5.376, 0.762, 7.699], [-12.389, 0.762, 7.699], [-19.402, 0.762, 7.699], [-5.358, 3.75, 7.8], [-12.371, 3.75, 7.8], [-19.383, 3.75, 7.8], [-3.115, 2.262, 8.934], [-10.128, 2.262, 8.934], [-17.14, 2.262, 8.934], [-3.112, 5.309, 8.939], [-10.125, 5.309, 8.939], [-17.138, 5.309, 8.939], [-1.658, 3.768, 9.224], [-8.67, 3.768, 9.224], [-15.683, 3.768, 9.224], [-5.175, 5.33, 9.216], [-12.188, 5.33, 9.216], [-19.2, 5.33, 9.216], [-0.227, 5.319, 9.477], [-7.24, 5.319, 9.477], [-14.252, 5.319, 9.477], [-0.185, 2.287, 9.523], [-7.198, 2.287, 9.523], [-14.21, 2.287, 9.523], [-5.045, 3.759, 10.653], [-12.074, 3.763, 10.669], [-19.085, 3.758, 10.664], [-4.991, 0.729, 10.736], [-12.003, 0.727, 10.732], [-19.021, 0.728, 10.728], [-0.094, 0.741, 10.944], [-7.097, 0.737, 10.952], [-14.113, 0.734, 10.944], [-3.598, 2.285, 11.036], [-10.606, 2.299, 11.023], [-17.623, 2.289, 11.019], [-2.184, 0.747, 11.268], [-9.188, 0.757, 11.259], [-16.21, 0.747, 11.266], [-2.131, 3.776, 11.284], [-9.13, 3.797, 11.279], [-16.148, 3.777, 11.28], [-6.987, 2.294, 12.377], [-13.994, 2.283, 12.364], [-21.0, 2.267, 12.4], [-6.946, 5.346, 12.484], [-13.952, 5.346, 12.477], [-20.977, 5.316, 12.442], [-2.018, 5.292, 12.773], [-9.03, 5.314, 12.771], [-16.038, 5.291, 12.764], [-5.519, 3.773, 12.69], [-12.543, 3.779, 12.754], [-19.543, 3.763, 12.735], [-4.103, 5.324, 12.961], [-11.119, 5.336, 12.93], [-18.13, 5.328, 12.935], [-4.021, 2.294, 13.137], [-11.019, 2.344, 13.093], [-18.042, 2.291, 13.11], [-1.795, 3.654, 14.103], [-8.842, 3.701, 14.129], [-15.924, 3.664, 14.105], [-1.903, 0.83, 14.133], [-8.922, 0.832, 14.124], [-15.913, 0.784, 14.142], [-0.383, 2.225, 14.641], [-7.439, 2.284, 14.613], [-14.474, 2.246, 14.514], [-3.953, 0.679, 14.52], [-10.946, 0.709, 14.459], [-17.957, 0.684, 14.505], [-6.016, 0.757, 14.602], [-12.953, 0.788, 14.602], [-19.994, 0.683, 14.552], [-6.001, 3.77, 14.688], [-13.217, 3.857, 14.718], [-20.12, 3.912, 14.712], [-10.66, 6.594, 16.492], [-9.527, 4.162, 16.484], [-8.205, 7.752, 16.579], [-13.106, 5.478, 16.744], [-11.881, 9.0, 16.617], [-17.141, 6.971, 16.484], [-15.607, 4.716, 16.416], [-14.53, 7.968, 16.588], [-19.426, 5.638, 16.743], [-17.943, 3.41, 16.072], [-23.11, 7.466, 16.644], [-22.032, 4.994, 16.314], [-20.54, 8.337, 16.71], [-25.442, 6.159, 16.529], [-24.471, 3.727, 16.105], [-28.083, 5.224, 16.532], [-26.72, 8.587, 16.819], [-10.06, 8.369, 18.584], [-8.873, 5.897, 18.558], [-7.62, 3.424, 18.608], [-12.55, 7.302, 18.631], [-11.301, 4.781, 18.618], [-16.326, 8.746, 18.501], [-15.075, 6.254, 18.615], [-13.846, 3.7, 18.595], [-18.738, 7.632, 18.605], [-17.494, 5.1, 18.538], [-22.47, 9.175, 18.568], [-21.266, 6.546, 18.619], [-19.98, 4.021, 18.668], [-24.892, 8.01, 18.627], [-23.709, 5.48, 18.53], [-27.426, 6.878, 18.655], [-26.15, 4.458, 18.572], [-10.712, 6.577, 20.581], [-9.474, 4.08, 20.581], [-8.237, 7.647, 20.581], [-13.187, 5.507, 20.581], [-11.95, 9.074, 20.581], [-16.9, 6.934, 20.581], [-15.662, 4.436, 20.581], [-14.424, 8.004, 20.581], [-19.375, 5.863, 20.581], [-18.137, 3.366, 20.581], [-23.087, 7.29, 20.581], [-21.85, 4.793, 20.581], [-20.612, 8.36, 20.581], [-25.562, 6.22, 20.581], [-24.325, 3.723, 20.581], [-28.037, 5.15, 20.581], [-26.8, 8.717, 20.581], [-10.093, 8.36, 22.527], [-8.856, 5.863, 22.527], [-7.618, 3.366, 22.527], [-12.568, 7.29, 22.527], [-11.331, 4.793, 22.527], [-16.281, 8.717, 22.527], [-15.043, 6.22, 22.527], [-13.806, 3.723, 22.527], [-18.756, 7.647, 22.527], [-17.518, 5.15, 22.527], [-22.468, 9.074, 22.527], [-21.231, 6.577, 22.527], [-19.993, 4.08, 22.527], [-24.944, 8.004, 22.527], [-23.706, 5.507, 22.527], [-27.418, 6.934, 22.527], [-26.181, 4.436, 22.527]]}, "structure_relaxed_by_DFT": {"cell_angstrom": [[0.0, 6.064, 0.0], [-21.038, 0.0, 0.0], [0.0, 0.0, 28.027]], "elements": ["W", "W", "W", "W", "W", "W", "C", "C", "C", "C", "C", "C", "W", "W", "W", "W", "W", "W", "W", "W", "W", "W", "W", "W", "C", "C", "C", "C", "C", "C", "W", "W", "W", "W", "W", "W", "W", "W", "W", "W", "W", "W", "C", "C", "C", "C", "C", "C", "W", "W", "W", "W", "W", "W", "W", "W", "W", "W", "W", "W", "C", "C", "C", "C", "C", "C", "W", "W", "W", "W", "W", "W", "W", "W", "W", "W", "W", "W", "C", "C", "C", "C", "C", "C", "W", "W", "W", "W", "W", "W", "W", "W", "W", "W", "W", "W", "C", "C", "C", "C", "C", "C", "W", "W", "W", "W", "W", "W", "Pd", "Pd", "Pd", "Pd", "Pd", "Pd", "Pd", "Pd", "Pd", "Pd", "Pd", "Pd", "Pd", "Pd", "Pd", "Pd", "Pd", "Pd", "Pd", "Pd", "Pd", "Pd", "Pd", "Pd", "Pd", "Pd", "Pd", "Pd", "Pd", "Pd", "Pd", "Pd", "Pd", "Pd", "Pd", "Pd", "Pd", "Pd", "Pd", "Pd", "Pd", "Pd", "Pd", "Pd", "Pd", "Pd", "Pd", "Pd", "Pd", "Pd", "Pd", "Pd", "Pd", "Pd", "Pd", "Pd", "Pd", "Pd", "Pd", "Pd", "Pd", "Pd", "Pd", "Pd", "Pd", "Pd", "Pd", "Pd"], "positions_angstrom": [[-6.372, 2.267, 5.741], [-13.385, 2.267, 5.741], [-20.397, 2.267, 5.741], [-6.339, 5.299, 5.764], [-13.352, 5.299, 5.764], [-20.364, 5.299, 5.764], [-1.356, 5.298, 5.712], [-8.369, 5.298, 5.712], [-15.381, 5.298, 5.712], [-4.879, 3.778, 5.5], [-11.891, 3.778, 5.5], [-18.904, 3.778, 5.5], [-3.344, 5.158, 6.175], [-10.357, 5.158, 6.175], [-17.37, 5.158, 6.175], [-3.362, 2.391, 6.168], [-10.374, 2.391, 6.168], [-17.387, 2.391, 6.168], [-1.201, 3.766, 7.194], [-8.213, 3.766, 7.194], [-15.226, 3.766, 7.194], [-1.197, 0.742, 7.227], [-8.21, 0.742, 7.227], [-15.222, 0.742, 7.227], [-3.292, 0.749, 7.456], [-10.305, 0.749, 7.456], [-17.317, 0.749, 7.456], [-8.389, 2.243, 5.686], [-15.402, 2.243, 5.686], [-1.377, 2.243, 5.686], [-5.376, 0.762, 7.699], [-12.389, 0.762, 7.699], [-19.402, 0.762, 7.699], [-5.358, 3.75, 7.8], [-12.371, 3.75, 7.8], [-19.383, 3.75, 7.8], [-3.115, 2.262, 8.934], [-10.128, 2.262, 8.934], [-17.14, 2.262, 8.934], [-3.112, 5.309, 8.939], [-10.125, 5.309, 8.939], [-17.138, 5.309, 8.939], [-1.658, 3.768, 9.224], [-8.67, 3.768, 9.224], [-15.683, 3.768, 9.224], [-5.175, 5.33, 9.216], [-12.188, 5.33, 9.216], [-19.2, 5.33, 9.216], [-0.227, 5.319, 9.477], [-7.24, 5.319, 9.477], [-14.252, 5.319, 9.477], [-0.185, 2.287, 9.523], [-7.198, 2.287, 9.523], [-14.21, 2.287, 9.523], [-5.028, 3.747, 10.641], [-12.052, 3.758, 10.656], [-19.068, 3.752, 10.658], [-4.982, 0.726, 10.735], [-11.993, 0.731, 10.728], [-19.012, 0.724, 10.736], [-0.078, 0.743, 10.941], [-7.082, 0.737, 10.951], [-14.098, 0.736, 10.938], [-3.577, 2.275, 11.046], [-10.586, 2.293, 11.043], [-17.605, 2.284, 11.036], [-2.166, 0.726, 11.239], [-9.172, 0.747, 11.242], [-16.193, 0.739, 11.252], [-2.133, 3.786, 11.268], [-9.136, 3.806, 11.267], [-16.147, 3.79, 11.267], [-6.993, 2.31, 12.356], [-14.003, 2.31, 12.33], [-21.005, 2.276, 12.387], [-6.939, 5.358, 12.475], [-13.95, 5.358, 12.461], [-20.974, 5.329, 12.43], [-2.003, 5.303, 12.756], [-9.013, 5.318, 12.76], [-16.022, 5.301, 12.757], [-5.525, 3.781, 12.646], [-12.545, 3.794, 12.701], [-19.547, 3.779, 12.699], [-4.096, 5.337, 12.947], [-11.112, 5.364, 12.91], [-18.117, 5.347, 12.921], [-4.006, 2.344, 13.116], [-11.01, 2.384, 13.096], [-18.034, 2.335, 13.105], [-1.78, 3.652, 14.055], [-8.815, 3.701, 14.092], [-15.872, 3.679, 14.087], [-1.884, 0.847, 14.114], [-8.914, 0.84, 14.113], [-15.887, 0.808, 14.116], [-0.356, 2.222, 14.652], [-7.402, 2.291, 14.588], [-14.424, 2.243, 14.489], [-3.932, 0.682, 14.487], [-10.926, 0.716, 14.439], [-17.937, 0.702, 14.482], [-5.995, 0.756, 14.558], [-12.932, 0.77, 14.572], [-19.97, 0.668, 14.533], [-5.953, 3.753, 14.669], [-13.134, 3.803, 14.687], [-20.102, 3.88, 14.691], [-10.647, 6.61, 16.445], [-9.504, 4.176, 16.433], [-8.165, 7.771, 16.518], [-13.114, 5.487, 16.69], [-11.863, 9.04, 16.639], [-17.166, 7.006, 16.428], [-15.592, 4.785, 16.344], [-14.525, 8.021, 16.539], [-19.416, 5.632, 16.713], [-17.876, 3.445, 15.994], [-23.108, 7.488, 16.632], [-22.011, 5.058, 16.186], [-20.517, 8.318, 16.674], [-25.415, 6.161, 16.476], [-24.436, 3.748, 16.078], [-28.052, 5.242, 16.463], [-26.68, 8.62, 16.804], [-10.028, 8.373, 18.534], [-8.859, 5.899, 18.496], [-7.609, 3.438, 18.551], [-12.538, 7.306, 18.576], [-11.288, 4.798, 18.571], [-16.32, 8.765, 18.452], [-15.065, 6.276, 18.552], [-13.85, 3.716, 18.549], [-18.722, 7.645, 18.561], [-17.474, 5.116, 18.484], [-22.459, 9.199, 18.507], [-21.248, 6.545, 18.566], [-19.977, 4.023, 18.616], [-24.88, 8.011, 18.594], [-23.686, 5.493, 18.482], [-27.426, 6.888, 18.593], [-26.136, 4.479, 18.534], [-10.696, 6.585, 20.513], [-9.458, 4.088, 20.513], [-8.221, 7.655, 20.513], [-13.171, 5.515, 20.513], [-11.934, 9.082, 20.513], [-16.884, 6.942, 20.513], [-15.646, 4.444, 20.513], [-14.408, 8.012, 20.513], [-19.359, 5.871, 20.513], [-18.121, 3.374, 20.513], [-23.071, 7.298, 20.513], [-21.834, 4.801, 20.513], [-20.596, 8.368, 20.513], [-25.546, 6.228, 20.513], [-24.309, 3.731, 20.513], [-28.021, 5.158, 20.513], [-26.784, 8.725, 20.513], [-10.077, 8.368, 22.459], [-8.84, 5.871, 22.459], [-7.602, 3.374, 22.459], [-12.552, 7.298, 22.459], [-11.315, 4.801, 22.459], [-16.265, 8.725, 22.459], [-15.027, 6.228, 22.459], [-13.79, 3.731, 22.459], [-18.74, 7.655, 22.459], [-17.502, 5.158, 22.459], [-22.452, 9.082, 22.459], [-21.215, 6.585, 22.459], [-19.977, 4.088, 22.459], [-24.928, 8.012, 22.459], [-23.69, 5.515, 22.459], [-27.402, 6.942, 22.459], [-26.165, 4.444, 22.459]]}, "work_of_adhesion_is_capped": "The calculated work to part is larger than the metal's own work of cohesion, so the work of adhesion is the latter. The work to part is the interface's, and a margin of under about 0.1 J/m² doesn't settle which would break first.", "run_times": ["search of a film's placings with PET-MAD (176 atoms): 96 s on 16 vCPUs (AMD EPYC).", "r²SCAN+rVV10 relaxation of a slab, 5 runs (68 to 176 atoms): 51 to 698 s each on 16 vCPUs (AMD EPYC, Intel Xeon)."]}